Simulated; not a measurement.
{"formula": "Cs4UNp3Se8", "space_group": "R-3m", "property": "band gap", "method": {"name": "HSE06, without phonons or spin–orbit coupling", "program": "dft", "known_error": "We have no test on such magnets, and in our tests on four magnetic dioxides of actinides HSE06 missed the measured gap by 0.3 eV on average."}, "notes": ["Whether the gap is direct is left open, since the calculated cell is nearly 4 copies of a smaller one, whose bands it folds together.", "HSE06 with spin–orbit coupling isn't set up here for magnets.", "Spin–orbit coupling, which is left out, splits a partly filled f shell, and may change this gap markedly.", "The remaining notes are on the crystal's structure and ground state.", "A partly filled 5f shell has several states in r²SCAN, and a calculation can end in one that is up to 0.1 eV per atom above the lowest, with another gap and another ranking of the magnetic orders.", "The ground state's moments on uranium and neptunium are the spins alone, without the orbital moments that spin–orbit coupling brings. The real moments on uranium and neptunium, and their order, may be quite different, or they may vanish.", "r²SCAN puts the filled 5f levels of uranium and neptunium too high and the empty ones too low, which can close a gap, and then makes its magnetic order unreliable.", "r²SCAN+rVV10 can give a metal moments that are too large, or that the real one lacks, and can choose the wrong order."], "caution": "The crystal's structure or ground state is in some doubt; see the notes after the results.", "values": {"band_gap_eV": 0.65, "gap_type": null, "least_direct_gap_eV": null, "band_gap_with_spin_orbit_eV": null}, "structure": {"cell": {"a": 8.663, "c": 25.023}, "sites": [["Cs", "3a", 0, 0, 0], ["Cs", "9e", 0.5, 0, 0], ["U", "3b", 0, 0, 0.5], ["Np", "9d", 0.5, 0, 0.5], ["Se", "6c", 0, 0, 0.2303], ["Se", "18h", 0.1661, 0.8339, 0.5636]], "relaxed_in": "r²SCAN+rVV10", "starting_structure": "a calculated one from the Alexandria database"}, "ground_state": {"method": "r²SCAN+rVV10", "program": "dft", "energy_above_hull_meV_per_atom": 0, "band_gap_eV": 0.0, "band_gap_with_spin_orbit_eV": 0.0, "magnetic_order": "ferromagnetic"}, "notes_on_the_results": {"notes": ["The structure was relaxed as a metal's, since r²SCAN+rVV10 leaves it no gap.", "The remaining notes are on the crystal's structure and ground state.", "The ground state's bands, in r²SCAN+rVV10, touch or overlap only slightly, and that functional can close a real gap.", "Spin–orbit coupling takes the ground state's density of states at the Fermi level from 0.04 to 0.20 per eV per atom."]}, "run_times": {"this_property": ["HSE06 single point with band energies, 3 runs (16 atoms, 32 k-points, spin-polarised): from 4.9 min to 19 min (both of those: bands at 1 k-point) on 32 vCPUs, summing to 37 min.", "PBEsol+U single point, 2 runs (16 atoms, 9 k-points, spin-polarised): 13 s to 3.7 min each on 4 vCPUs (AMD EPYC).", "PBEsol+U search for the lowest filling of the orbitals (16 atoms, 9 k-points, spin-polarised, light settings): 2.1 min on 4 vCPUs (AMD EPYC).", "Together these used 20 vCPU-hours."]}}